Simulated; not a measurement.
{"property": "adsorption energy", "adsorbate": "SiMe3Cl", "adsorbate_name": "chlorotrimethylsilane", "adsorbate_formula": "C3H9ClSi", "surface": "bare rutile SnO₂(110)", "series": ["Adsorption of trimethylsilyl compounds, Me3SiX, on bare rutile SnO₂(110), changing the group X", "Adsorption of the methylchlorosilanes on bare rutile SnO₂(110), changing the number of Cl", "Adsorption of SiMe3Cl on bare oxides, changing the oxide", "Adsorption of SiMe3Cl on the bare (110) faces of rutile oxides, changing the metal", "Adsorption of SiMe3Cl on rutile SnO₂(110), changing how the surface is ended"], "definition": "The energy of the slab with one adsorbate, less those of the relaxed clean slab and the free adsorbate, so that a negative one means binding. It has no zero-point, thermal or spin–orbit term.", "method": "Plane-wave PAW DFT, with a dipole correction and Gaussian smearing of 0.01 eV, extrapolated to none. r²SCAN+rVV10 relaxed the slabs at a cutoff of 570 eV with the Γ point. rev-vdW-DF2, RPBE-D3, HSE06-D3 and ωB97M-V are self-consistent single points on those structures, at 510 eV (570 for ωB97M-V). D3 is the dftd3 library's, with zero damping for RPBE and Becke–Johnson damping for HSE06. The free adsorbate is in a box, at Γ, relaxed from a conformer that the learned potential OrbMol chose. The DFT code's cutoffs are the middle of a smooth edge, and its single points have its search for lower electronic states. The slab's runs have no spin, and that with the adsorbate was tested for a magnetic state.", "slab": "The slab was cut from the bulk crystal, with 4 trilayers, of which the lowest 2 are held. Its back is bare and relaxed. Its cell has 96 O and 48 Sn, and one adsorbate on one side, which is 0.78 per nm².", "search": "The learned potential PET-MAD with D3 and another learned potential proposed poses from 240 starts and 48 further moves. DFT took a few steps in 12 trials, and went on to relax 6. The search was for the whole molecule, and didn't look for its reactions, whose products may lie much lower. Starts were put in contact, so a barrier may lie between the gas and a structure here.", "known_errors": "Against 25 measured energies of small molecules on bare MgO, TiO₂ and ZnO, r²SCAN+rVV10 passed our check. It missed them by 0.12 eV on average (20% of their mean), always binding too strongly, and changes between like cases by 0.08 eV (23%). The other methods' errors in the energies were 9% in rev-vdW-DF2, 17% in RPBE-D3, 24% in HSE06-D3 and 19% in ωB97M-V. None of those adsorbates had Cl or Si, so this case counts as unchecked. In 76 adsorptions of molecules on silicon and, less often, its oxide and nitride, mostly weak ones, the mean differences from our values corrected to CCSD(T) were 8% (0.05 eV) for r²SCAN+rVV10, 10% for rev-vdW-DF2, 12% for ωB97M-V, 15% for RPBE-D3 and 17% for HSE06-D3. In 70 random cases, two searches that were at least as thorough as this one differed by over 0.05 eV in five (by up to 1.2 eV, or about 50%), and in a sixth only one of them found a minimum with the molecule whole. So a lower structure is missed in a few per cent or more. In 25 cases, 1.3 to 2 times the area moved the energy by 0.02 eV on average (1%), and 0.19 at most. In 27 cases on nine crystalline faces, a slab half as thick again moved it by 0.01 eV on average (1%) and 0.08 at most, but on rutile TiO₂(110) the thickness moved it by up to 0.3 eV (12%).", "notes": ["Binding on this face changes with the number of layers. On the bare slab, split water is bound about 0.1 eV (6%) more weakly than with five or six."], "adsorption_energy_eV": {"r²SCAN+rVV10": -1.3, "rev-vdW-DF2": -1.05, "RPBE-D3": -0.92, "HSE06-D3": -1.4, "ωB97M-V": -1.4}, "agreement": "The 5 functionals agree on the sign. They span 0.48 eV, or 37% of r²SCAN+rVV10's value.", "lower_product_from_another_start": {"about": "So in r²SCAN+rVV10 the whole adsorbate is at best metastable. The barrier to this wasn't calculated and may be high, and other products may lie lower.", "binding": "It is split into C3H9Si (bonded to the surface's O) and Cl (bonded to the surface's Sn). Within the adsorbate 1 Si–Cl bond opened.", "energy_from_the_same_zero_eV": {"r²SCAN+rVV10": -2.69, "rev-vdW-DF2": -2.27, "RPBE-D3": -2.07, "HSE06-D3": -2.83, "ωB97M-V": -2.88}}, "log10_of_the_desorption_rate_per_s": {"about": "Only an estimate, which takes the binding energy for the barrier. Its prefactor of 1e16 per second is assumed, and could be off by two or three powers of ten. Each 0.1 eV of error in the energy is about another, and r²SCAN+rVV10 mostly binds too strongly, so the true rate is probably higher, and may lie outside the range. A reaction may come first.", "150 °C": {"r²SCAN+rVV10": 1, "range_over_the_functionals": [-1, 5]}, "300 °C": {"r²SCAN+rVV10": 5, "range_over_the_functionals": [4, 8]}}, "in_r²SCAN+rVV10": {"geometry": {"about": "A bond here is a distance within 0.4 Å of the sum of two covalent radii, or 0.3 Å with H.", "binding": "Its Cl is bonded to 1 Sn of the surface.", "bonds_to_the_surface": {"adsorbate Cl (which had bonds to 1 Si) to surface Sn (which had bonds to 5 O)": {"ang": [2.69], "bond_index_ICOBI": [0.32]}}, "height_of_its_lowest_Cl_over_the_outermost_O_ang": 1.2, "its_most_changed_bonds_free_and_adsorbed_ang": {"Si–Cl": [[2.081, 2.152]], "Si–C": [[1.859, 1.842], [1.859, 1.85], [1.859, 1.862]]}, "largest_move_in_the_slab_but_for_H_ang": {"Sn": 0.08}, "shortest_distance_to_its_periodic_images_ang": 7.79}, "parts_of_the_energy_eV": {"straining_the_slab": 0.12, "straining_the_adsorbate": 0.13, "joining_the_two_in_those_shapes": -1.55}, "rVV10's_term_within_the_whole_eV": -0.46, "bader_charges_e": {"net_on_the_adsorbate's_atoms": 0.14, "at_its_closest_bonds_before_and_after": {"adsorbate Cl (which had bonds to 1 Si)": [-0.81, -0.73], "surface Sn (which had bonds to 5 O)": [2.53, 2.54]}}, "dipole_of_the_free_adsorbate_debye": 2.26, "shift_of_the_vacuum_level_on_adsorption_eV": -1.24, "other_relaxed_structures": [{"binding": "No atom of it is within bonding distance of the surface, and it has no ordinary hydrogen bond.", "energy_from_the_same_zero_eV": -0.99}], "structure": {"about": "In Å, from the slab's nearest atom, with z along the outward normal.", "cell_ang": [[11.709, 0.0, 0.0], [4.018, 10.997, 0.0], [0.0, 0.0, 34.0]], "adsorbate": ["Si -0.46 3.28 2.43", "C 0.64 4.36 1.39", "H 1.36 4.89 2.02", "H 1.24 3.70 0.75", "H 0.04 5.13 0.88", "C 0.34 1.71 2.94", "H 1.29 1.91 3.44", "H -0.30 1.14 3.63", "H 0.53 1.08 2.07", "C -1.29 4.25 3.77", "H -2.02 3.65 4.31", "H -0.54 4.60 4.49", "H -1.79 5.13 3.35", "Cl -2.13 2.70 1.20"], "nearest_atoms_of_the_slab": ["O 0.00 0.00 0.00", "O 2.59 1.85 0.00", "Sn 0.71 4.56 -1.56", "O 0.12 2.61 -1.34", "O -1.19 7.26 0.01", "O -1.31 4.67 -1.35", "O 2.74 4.46 -1.31", "Sn -1.92 2.72 -1.48", "O 1.31 6.50 -1.29", "O -3.97 2.82 -1.33", "O -2.53 0.76 -1.34", "Sn 1.31 0.89 -1.20", "Sn 3.94 2.73 -1.17", "O -3.83 5.46 0.00", "Sn -2.52 6.38 -1.18", "Sn 0.10 8.22 -1.16"]}}, "orbital_levels_from_the_vacuum_eV": {"about": "A thin slab's edges differ from a thick crystal's, and may be those of either face. An empty level within 1.2 eV of the vacuum is left out.", "r²SCAN+rVV10": {"clean_slab_over_the_whole_zone": {"highest_filled": -7.83, "lowest_empty": -6.4}, "free_adsorbate": {"highest_filled": -7.3}, "with_the_adsorbate_on_the_mesh": {"highest_filled": -6.62, "lowest_empty": -5.13, "shares_of_those_on_the_adsorbate": [0.0, 0.01]}}, "HSE06": {"clean_slab_over_the_whole_zone": {"highest_filled": -8.64, "lowest_empty": -6.22}, "free_adsorbate": {"highest_filled": -7.95}, "with_the_adsorbate_on_the_mesh": {"highest_filled": -7.45, "lowest_empty": -4.96, "shares_of_those_on_the_adsorbate": [0.0, 0.01]}}}, "runs_below": "They are those on the slab with its adsorbate, and any that ran out of memory. The references' had like inputs, and are left out with their warnings. The first steps were stopped after six on purpose, which the DFT code can call a failure.", "run_times": ["relaxations with a learned potential, and not DFT (158 atoms): 26 s on one shared H100.", "search for poses with the learned potential PET-MAD-S 1.6.0 and D3 (158 atoms): 1,669 s on 16 vCPUs (AMD EPYC).", "r²SCAN+rVV10 first steps from several poses in the DFT code, 4 runs (158 atoms): 280 to 564 s each on 8 vCPUs (AMD EPYC).", "r²SCAN+rVV10 relaxation, 6 runs (158 atoms): 65 to 241 s each on 8 vCPUs (AMD EPYC).", "run in the DFT code that needed more memory, 3 runs: 141 to 175 s each on 8 vCPUs (AMD EPYC).", "r²SCAN+rVV10 single point, 3 runs (158 atoms): 176 to 180 s each on 16 vCPUs (AMD EPYC).", "rev-vdW-DF2 and RPBE single points, 2 runs (158 atoms): 70 to 90 s each on 8 vCPUs (AMD EPYC).", "HSE06 single point (158 atoms): 22 s on one H100.", "ωB97M-V single point (158 atoms): 32 s on one H100.", "HSE06 single point (158 atoms): 24 s on one H200.", "ωB97M-V single point (158 atoms): 35 s on one H200."]}